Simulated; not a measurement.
{"formula": "Y2ZnGa", "space_group": "P4/mmm", "property": "electric field gradients and quadrupole couplings", "method": {"name": "r²SCAN", "program": "dft", "known_error": "In our tests on 74 crystals, 83 quadrupole couplings of various elements lay typically 10% from the measured ones, and within 25% four times in five, though small ones can be far off."}, "notes": ["The gradients are for atoms at rest. Vzz is the tensor's principal value of largest size. A coupling is the size of eQVzz/h, for the isotope's tabulated quadrupole moment Q (Stone, IAEA, INDC(NDS)-0833, 2021)."], "caution": "Some of these results are doubtful; see the notes after them.", "structure": {"cell": {"a": 3.565, "c": 7.131}, "sites": [["Y", "2g", 0, 0, 0.2487], ["Zn", "1c", 0.5, 0.5, 0], ["Ga", "1d", 0.5, 0.5, 0.5]], "relaxed_in": "r²SCAN", "starting_structure": "a calculated one from the Alexandria database"}, "values": {"sites": {"Y": {"Vzz_1e21_V_per_m2": -0.3, "asymmetry": 0.0}, "Zn": {"Vzz_1e21_V_per_m2": 2.17, "asymmetry": 0.0, "isotope": "67Zn", "quadrupole_coupling_size_MHz": 6.4, "highest_NQR_line_MHz": 1.92}, "Ga": {"Vzz_1e21_V_per_m2": -2.79, "asymmetry": 0.0, "Vzz_axis": "along c", "isotope": "69Ga", "quadrupole_coupling_size_MHz": 11.5, "highest_NQR_line_MHz": 5.77}}}, "ground_state": {"method": "r²SCAN", "program": "dft", "energy_above_hull_meV_per_atom": 42, "magnetic_order": "none"}, "notes_on_the_results": {"notes": ["By Löwdin's projections, Ga's p orbital along the axis of Vzz holds 0.95 electrons, and the two across it 0.80 each on average. These counts move charge from anions to cations, so they compare only between sites with like neighbours, and to about 0.03 electron. In our tests an imbalance of under 0.2 electron followed the gradient poorly.", "At Y and Zn, a coarser mesh of k-points may change the gradient by up to a quarter, or by 0.04 × 10²¹ V/m² where it is small.", "The remaining notes are on the crystal's structure and ground state.", "Another structure of this formula, one from the Materials Project in space group Fm-3m, lies 13 meV per atom below the crystal."]}, "run_times": {"this_property": ["r²SCAN single point with electric field gradients (4 atoms, 10,648 k-points): 15 s on 16 vCPUs (AMD EPYC).", "r²SCAN single point with electric field gradients (4 atoms, 4,096 k-points): 20 s on 4 vCPUs (AMD EPYC).", "r²SCAN single point (4 atoms, 2,366 k-points): 20 s on 4 vCPUs (AMD EPYC).", "Together these used 6.7 vCPU-minutes."]}}